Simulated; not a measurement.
{"formula": "Ru2PtGa3", "space_group": "Cmmm", "property": "Mössbauer parameters", "of": {"nucleus": "99Ru"}, "method": {"name": "r²SCAN", "program": "dft", "known_error": "In our tests its isomer shifts missed 11 measured ones by 0.06 mm/s on average, of a range of 1.9."}, "notes": ["The parameters are for atoms at rest. Velocities are for the γ ray of 89.4 keV. The coupling is eQVzz, for the excited level's tabulated quadrupole moment Q of +231 mb (Stone, IAEA, INDC(NDS)-0833, 2021).", "The isomer shift is against Ru metal, from the density at the nucleus by a straight line that is fitted to the measured shifts of 11 sites. Four of those are complex ions, which we calculated in salts of our own choice. We haven't compared this nucleus's calculated couplings with measured ones.", "Spin–orbit coupling is left out, which can move the gradients at and beside Pt. In our tests it moved some heavy elements' by next to nothing, and Bi's in Bi₂Se₃ by over half."], "structure": {"cell": {"a": 4.196, "b": 12.725, "c": 3.1}, "sites": [["Ru", "4i", 0, 0.3389, 0], ["Pt", "2a", 0, 0, 0], ["Ga", "2c", 0.5, 0, 0.5], ["Ga", "4j", 0, 0.1739, 0.5]], "relaxed_in": "r²SCAN", "starting_structure": "a guess, made by putting other elements into another crystal's structure, and relaxing or resizing it with learned potentials"}, "values": {"sites": {"Ru": {"isomer_shift_mm_per_s": -0.66, "quadrupole_coupling_mm_per_s": 0.02, "Vzz_1e21_V_per_m2": 0.27, "asymmetry": 0.32, "Vzz_axis": "along a"}}}, "ground_state": {"method": "r²SCAN", "program": "dft", "energy_above_hull_meV_per_atom": 0, "magnetic_order": "none"}, "notes_on_the_results": {"notes": ["By Löwdin's projections, Ru's d orbitals hold 7.58 electrons, and dxy + dx²−y² − (dxz + dyz)/2 − dz² is −0.03, with z along the axis of Vzz. These counts move charge from anions to cations, so they compare only between sites with like neighbours, and to about 0.03 electron. A positive imbalance makes Vzz more positive, but uneven p orbitals, which aren't counted, often outweigh it."]}, "run_times": {"this_property": ["r²SCAN single point with electric field gradients (6 atoms, 4,800 k-points): 17 s on 16 vCPUs (AMD EPYC).", "r²SCAN single point with electric field gradients (6 atoms, 2,100 k-points): 21 s on 4 vCPUs (AMD EPYC).", "r²SCAN single point (6 atoms, 1,080 k-points): 24 s on 4 vCPUs (AMD EPYC).", "Together these used 7.5 vCPU-minutes."]}}